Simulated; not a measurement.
{"formula": "Zr4Cu3As8", "space_group": "P-4m2", "property": "relaxed structure and formation energy", "method": {"name": "r²SCAN", "program": "dft", "known_error": "On compounds other than oxides and halides in our tests, it missed measured formation enthalpies by 0.06 eV per atom and volumes by 1.6% on average. Its competing phases and elements may have used any of our builds. Put on one zero, their energies agreed within 0.13 meV per atom in nine of ten, but about one magnetic run in fifty ended in another state."}, "notes": ["A learned potential took the relaxation's first steps, and DFT finished it. No distortion of lower symmetry was looked for, except any that an order of spins or orbitals brings, so the crystal may be unstable against one.", "The hull is built from a list of measured and predicted phases of these elements, in the same method. Most of those were relaxed by a learned potential and then loosely by DFT, which in a few left the potential's cell as it was.", "In our tests the cohesive energies of 22 transition metals missed by 0.4 eV per atom on average, and a compound carries its elements' errors in proportion.", "The states at the Fermi level are averaged over about 0.1 eV.", "A label such as Zr1 counts that element's sites, in the structure's order.", "The formation energy is relative to ω-Zr (lower in r²SCAN than its usual form), fcc Cu and black As (not its usual form).", "Our list of phases has no other structure of this formula, so none was compared."], "values": {"formation_energy_eV_per_atom": -0.735, "energy_above_hull_meV_per_atom": 32, "cohesive_energy_eV_per_atom": 4.56, "band_gap_eV": 0.0, "states_at_fermi_level_per_eV_per_atom": 0.32, "unenhanced_sommerfeld_coefficient_mJ_per_K2_per_mol_of_atoms": 0.75, "density_g_per_cm3": 7.22, "volume_Å3_per_atom": 17.7, "magnetic_order": "none", "dimensions_of_bonding": 3, "is_polar": false, "nearest_neighbours_Å": {"Cu–As": 2.39, "As–As": 2.67, "Zr–As": 2.82}, "neighbours": {"Zr1": "8 As (2 at 2.82, 2 at 2.83 and 4 at 2.85 Å) and 4 Cu at 3.26 Å", "Zr2": "8 As (6 at 2.84 and 2 at 2.85 Å) and 2 Cu at 3.08 Å", "Cu1 and Cu2": "4 As at 2.51 Å, 4 Cu at 2.67 Å and 4 Zr at 3.26 Å [CuAs₄ tetrahedron, angles 97 to 116°]", "Cu3": "4 As at 2.39 Å and 4 Zr at 3.08 Å [CuAs₄ tetrahedron, angles 104 to 112°]", "As1 and As2": "4 As at 2.67 Å and 4 Zr at 2.82 to 2.85 Å", "As3": "2 Cu at 2.39 Å (104° apart) and 4 Zr at 2.84 Å", "As4": "4 Cu at 2.51 Å and 4 Zr at 2.85 Å"}, "shortest_distances_of_other_pairs_Å": {"Zr–Zr": 3.77}, "lowest_mixture_of_other_formulas": [{"formula": "ZrAs2", "space_group": "Pnma", "share_of_atoms": 0.5, "formation_energy_eV_per_atom": -0.959, "structure_is_from": "the Materials Project"}, {"formula": "ZrCu2As2", "space_group": "P-3m1", "share_of_atoms": 0.5, "formation_energy_eV_per_atom": -0.577, "structure_is_by_analogy": true}], "energy_above_that_mixture_meV_per_atom": 32}, "structure": {"cell": {"a": 3.77, "c": 18.681}, "sites": [["Zr", "2g", 0, 0.5, 0.1426], ["Zr", "2g", 0, 0.5, 0.6307], ["Cu", "1a", 0, 0, 0], ["Cu", "1b", 0.5, 0.5, 0], ["Cu", "1c", 0.5, 0.5, 0.5], ["As", "2e", 0, 0, 0.2555], ["As", "2f", 0.5, 0.5, 0.2549], ["As", "2g", 0, 0.5, 0.4211], ["As", "2g", 0, 0.5, 0.9112]], "relaxed_in": "r²SCAN", "before_relaxation": {"source": "a calculated one, made by putting other elements into a structure from the Materials Project or the Crystallography Open Database and relaxing it with the learned potential PET-OMat", "space_group": "P-4m2", "cell": {"a": 3.808, "c": 18.465}, "sites": [["Zr", "2g", 0, 0.5, 0.1397], ["Zr", "2g", 0, 0.5, 0.6303], ["Cu", "1a", 0, 0, 0], ["Cu", "1b", 0.5, 0.5, 0], ["Cu", "1c", 0.5, 0.5, 0.5], ["As", "2e", 0, 0, 0.2544], ["As", "2f", 0.5, 0.5, 0.2544], ["As", "2g", 0, 0.5, 0.4199], ["As", "2g", 0, 0.5, 0.9103]]}}, "notes_on_the_results": {"notes": ["Through its 8 As, Zr1 shares faces with 4 Zr, edges with 4 Zr and 4 Cu, and corners with 4 Zr and 8 Cu. Through its 8 As, Zr2 shares faces with 4 Zr, edges with 4 Zr and 2 Cu, and corners with 4 Zr and 4 Cu. Through their 4 As, Cu1 and Cu2 each share edges with 4 Zr and 4 Cu, and corners with 8 Zr and 4 Cu (Cu–As–Cu 97°). Through its 4 As, Cu3 shares edges with 4 Zr, and corners with 8 Zr and 4 Cu (Cu–As–Cu 104°).", "No lower state came from starting with parallel spins."]}, "run_times": {"relaxation_and_ground_state": ["The learned potential PET-MAD, first guess at the structure, which DFT may not use (15 atoms): 13 s on 4 vCPUs (AMD EPYC).", "r²SCAN single point, 5 runs (15 atoms): from 27 s (128 k-points, light settings) to 62 s (128 k-points, spin-polarised, light settings) on 4 vCPUs, summing to 3.3 min.", "r²SCAN relaxation (15 atoms, 144 k-points, 5 steps): 43 s on 4 vCPUs (Intel Xeon 6975P-C).", "r²SCAN single point with band energies (15 atoms, 256 k-points, bands at 100 k-points): 50 s on 4 vCPUs (AMD EPYC 9R45).", "Together these used 20 vCPU-minutes."]}}